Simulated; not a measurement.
{"formula": "RbSc5S8", "space_group": "C2/m", "property": "electric field gradients and quadrupole couplings", "method": {"name": "r²SCAN", "program": "dft", "known_error": "In our tests on 74 crystals, 83 quadrupole couplings of various elements lay typically 10% from the measured ones, and within 25% four times in five, though small ones can be far off."}, "notes": ["The gradients are for atoms at rest. Vzz is the tensor's principal value of largest size. A coupling is the size of eQVzz/h, for the isotope's tabulated quadrupole moment Q (Stone, IAEA, INDC(NDS)-0833, 2021). A site's number counts its element's sites in the structure's order.", "The remaining notes are on the crystal's structure and ground state.", "The gap in r²SCAN is typically 20 to 30% too narrow, by our tests."], "caution": "Some of these results are doubtful; see the notes after them.", "values": {"sites": {"Rb": {"Vzz_1e21_V_per_m2": 4.61, "asymmetry": 0.76, "isotope": "87Rb", "quadrupole_coupling_size_MHz": 14.9, "highest_NQR_line_MHz": 8.12}, "Sc1": {"Vzz_1e21_V_per_m2": 0.28, "asymmetry": 0.45, "Vzz_axis": "along b", "isotope": "45Sc", "quadrupole_coupling_size_MHz": 1.49, "highest_NQR_line_MHz": 0.313}, "Sc2": {"Vzz_1e21_V_per_m2": 0.82, "asymmetry": 0.74, "Vzz_axis": "at 51° to its shortest bond (to S)", "isotope": "45Sc", "quadrupole_coupling_size_MHz": 4.37, "highest_NQR_line_MHz": 0.882}, "Sc3": {"Vzz_1e21_V_per_m2": -1.02, "asymmetry": 0.91, "Vzz_axis": "towards a neighbouring S", "isotope": "45Sc", "quadrupole_coupling_size_MHz": 5.44, "highest_NQR_line_MHz": 1.06}, "S1": {"Vzz_1e21_V_per_m2": -1.61, "asymmetry": 0.87, "isotope": "33S", "quadrupole_coupling_size_MHz": 2.71, "highest_NQR_line_MHz": 1.52}, "S2": {"Vzz_1e21_V_per_m2": -2.68, "asymmetry": 0.87, "isotope": "33S", "quadrupole_coupling_size_MHz": 4.49, "highest_NQR_line_MHz": 2.51}, "S3": {"Vzz_1e21_V_per_m2": 0.44, "asymmetry": 0.33, "isotope": "33S", "quadrupole_coupling_size_MHz": 0.734, "highest_NQR_line_MHz": 0.374}, "S4": {"Vzz_1e21_V_per_m2": 0.67, "asymmetry": 0.29, "isotope": "33S", "quadrupole_coupling_size_MHz": 1.12, "highest_NQR_line_MHz": 0.567}}}, "structure": {"cell": {"a": 19.138, "b": 3.737, "c": 9.231, "beta": 104.64}, "sites": [["Rb", "2a", 0, 0, 0], ["Sc", "2d", 0, 0.5, 0.5], ["Sc", "4i", 0.1563, 0, 0.4604], ["Sc", "4i", 0.2043, 0, 0.8417], ["S", "4i", 0.078, 0, 0.6495], ["S", "4i", 0.2668, 0, 0.3487], ["S", "4i", 0.3309, 0, 0.0096], ["S", "4i", 0.4168, 0, 0.6824]], "relaxed_in": "r²SCAN", "starting_structure": "a calculated one from the Alexandria database"}, "ground_state": {"method": "r²SCAN", "program": "dft", "energy_above_hull_meV_per_atom": 3, "magnetic_order": "none"}, "notes_on_the_results": {"notes": ["Where the asymmetry is near 1, Vzz's sign and axis say little."]}, "run_times": {"this_property": ["r²SCAN single point with electric field gradients (14 atoms, 144 k-points): 12 s on 16 vCPUs (Intel Xeon)."]}}